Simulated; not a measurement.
{"formula": "LiCmPo2", "space_group": "R-3m", "property": "refractive index and optical absorption", "method": {"name": "r²SCAN+rVV10 by independent particles, moved to HSE06's gap, without excitons, local fields, phonons or spin–orbit coupling", "program": "dft", "known_error": "In our test on PbTe, whose gap spin–orbit coupling nearly closes, this method falsely made it a solar cell of 28% efficiency."}, "notes": ["In a magnet one shift for all transitions is crude, and those within an ion's own shell, which colour many such crystals, are missing. With Cm and Po, spin–orbit coupling could lower the edge by anything from almost nothing to about 1.2 eV, and no value from this spectrum is corrected for that. If p, d or f levels of Cm and Po form a band edge, spin–orbit coupling mixes them, which can brighten a weak or forbidden transition, though not one that parity forbids, and can shrink the spread between polarisations. r²SCAN+rVV10 misplaces the f levels of Cm, so the transitions from or to them are unreliable.", "Spin–orbit coupling, which is left out, may change the gap and this spectrum.", "The onsets share the error of HSE06's gap. We have no test on such magnets, and in our tests on four magnetic dioxides of actinides HSE06 missed the measured gap by 0.3 eV on average.", "The remaining notes are on the crystal's structure and ground state.", "Nearly all the compounds of Cm and Po from which the hull is built are copies of like elements' compounds, so a missing competing phase is likelier than usual.", "The ground state's two gaps alone don't show whether spin–orbit coupling has inverted the bands.", "Without spin–orbit coupling, the gap in r²SCAN+rVV10 of a compound of Pb, Bi or Po can be far wider than the real one, as it is in PbTe and Bi₂Te₃.", "With spin–orbit coupling a gap in r²SCAN+rVV10 is usually too narrow, unless the bands are inverted, so it needn't be nearer the real one than the gap without.", "r²SCAN+rVV10 can choose the wrong magnetic order, or give one to a crystal that really has none."], "caution": "Some of these results are doubtful; see the notes after them.", "values": {"refractive_index_at_long_wavelengths": 3.08, "electronic_permittivity": 9.49, "refractive_index_at_589_nm": 3.84, "refractive_index_at_589_nm_by_polarisation": {"across c": 3.94, "along c": 3.64}, "birefringence_at_long_wavelengths": 0.205, "birefringence_at_589_nm": 0.496, "abbe_number": null, "onset_of_direct_absorption_at_1_per_μm_eV": 1.66, "onset_above_band_gap_eV": 0.37, "onset_of_direct_absorption_at_10_per_μm_eV": 2.26, "direct_absorption_at_589_nm_per_μm": 6.2, "efficiency_of_an_ideal_solar_cell_0.5_μm_thick_by_direct_absorption_percent": 21.2}, "structure": {"cell": {"a": 4.491, "c": 21.646}, "sites": [["Li", "3a", 0, 0, 0], ["Cm", "3b", 0, 0, 0.5], ["Po", "6c", 0, 0, 0.254]], "relaxed_in": "r²SCAN+rVV10", "starting_structure": "a guess, made by putting other elements into another crystal's structure, with its cell estimated from like compounds, by learned potentials and a fit to DFT's volumes"}, "ground_state": {"method": "r²SCAN+rVV10", "program": "dft", "energy_above_hull_meV_per_atom": 0, "magnetic_order": "antiferromagnetic"}, "notes_on_the_results": {"notes": ["Spin–orbit coupling takes much of r²SCAN+rVV10's gap, so this spectrum, which lacks it, may be far from the real one.", "Every transition is moved up by 0.20 eV, which makes the least direct gap 1.61 eV, as in HSE06. The band gap in HSE06 is 1.29 eV, and without phonons nothing is absorbed between the two.", "The transition across r²SCAN+rVV10's least direct gap is weak: its Kane energy 2|p|²/m is 0.79 eV, as a mean over polarisations (1.2 across c and 0.05 along c). That is summed over the 2 transitions within about 0.03 eV of the lowest. The first transition at that point whose mean Kane energy is 1 eV or more lies 0.90 eV higher.", "Some polarisation reaches 1 per μm at 1.62 eV, and at 2.05 eV all of them do, a spread of 0.43 eV. By axis, it is first reached at 1.64 eV across c and 2.04 eV along c.", "Up to 9 eV, the mean ε₂, smoothed by 0.1 eV, has peaks of 12 at 2.9 eV and 14 at 4.9 eV.", "Light of 589 nm lies above the direct gap, so the index there is the real part of a complex one, which we haven't tested and which can change fast with the wavelength. The mean index rises by 0.7004 from 656 to 486 nm, for an Abbe number of 4.1, which doesn't count, since the crystal absorbs at or near those wavelengths.", "Sunlight (AM1.5G) offers 36.0 mA/cm² above the band gap of 1.29 eV, of which a film 500 nm thick on a mirror, with no reflection at its front, absorbs 23.4 by direct transitions. With only the radiative loss of a perfect absorber with that gap, a film's efficiency would be 21.2%. With so indirect a gap a real film also absorbs with a phonon's help, as silicon does, and could be far more efficient.", "The order of its spins splits polarisations that the given structure makes alike, so the spread of the onsets is unsure, and the birefringence may owe something to that order."]}, "run_times": {"this_property": ["HSE06 single point with band energies (8 atoms, 36 k-points, bands at 5 k-points, spin-polarised): 5.2 min on 16 vCPUs (AMD EPYC).", "PBEsol+U single point (8 atoms, 12 k-points, spin-polarised): 9 s on 4 vCPUs (Intel Xeon).", "HSE06 single point (8 atoms, 36 k-points, spin-polarised): 2.0 min on 16 vCPUs (Intel Xeon).", "r²SCAN+rVV10 single point with independent-particle optics, 2 runs (8 atoms, 196 k-points, spin-polarised): 25 s (1 k-point for the optics, 38 empty bands) and 8.7 min (69 empty bands, k·p interpolation between the k-points) on 16 vCPUs (Intel Xeon).", "Together these used 4.4 vCPU-hours."]}}